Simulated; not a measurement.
{"formula": "MgZnSe2", "space_group": "R3m", "property": "vacancy", "of": {"defect": "Zn vacancy", "charge": 0}, "method": {"name": "r²SCAN+rVV10 supercell, relaxed in a fixed cell", "program": "dft", "known_error": "In 25 pure metals the vacancy's energy was 0.3 eV from the measured one on average and up to 1.1 eV off, and five vacancies other than O's in compounds with a gap were 0.2 to 1.1 eV too low; no alloy or metallic compound was checked, and of magnetic compounds only two oxides, whose O vacancies were 0.3 and 0.9 eV too high."}, "notes": ["It is in a supercell of 64 atoms that repeats every 11.6 Å.", "In the compound the chemical potential of Zn is at most its element's, and wherever it is lower, the vacancy costs less by as much.", "Only the neutral defect was calculated, though in a crystal with a gap a charged one may cost less.", "The remaining notes are on the crystal's structure and ground state.", "The gap in r²SCAN+rVV10 is typically 20 to 30% too narrow, by our tests."], "caution": "Some of these results are doubtful; see the notes after them.", "values": {"formation_energy_with_its_atom_put_in_its_element_eV": 4.15, "element_as": "hcp Zn (space group P6_3/mmc)", "change_of_net_moment_muB": 0.0}, "structure": {"cell": {"a": 4.084, "c": 20.106}, "sites": [["Mg", "3a", 0, 0, 0], ["Zn", "3a", 0, 0, 0.5001], ["Se", "3a", 0, 0, 0.1279], ["Se", "3a", 0, 0, 0.6216]], "relaxed_in": "r²SCAN+rVV10", "starting_structure": "a calculated one from the Alexandria database"}, "ground_state": {"method": "r²SCAN+rVV10", "program": "dft", "energy_above_hull_meV_per_atom": 32, "magnetic_order": "none"}, "notes_on_the_results": {"notes": ["With no atom moved, it would take 4.35 eV in a run without spin, and perhaps far less with spin.", "Relaxing moves the nearest atoms: 4 Se by 0.03 to 0.49 Å inwards. The only distance that shortens by 0.4 Å or more, to under 3.6 Å, is Se–Se, from 4.08 to 2.42 Å.", "The crystal's gap in r²SCAN+rVV10 is 2.23 eV, and the vacancy leaves 2.0 electrons in it, about 0.3 eV above the valence band. Its empty levels lie down to about 0.2 eV under the conduction band.", "A learned potential (PET-OMat) gave DFT its first guess, and found no other low minimum by pushing the atoms around this vacancy. Two further starting structures for DFT had a new bond between two of the vacancy's anions. One of those gave the lowest form. Also relaxed: the same site from its first guess, 0.02 eV higher (its largest move is Se's 0.23 Å); the same site from a starting structure with bonded anions, 0.29 eV higher (its largest move is Se's 1.14 Å, its shortest new contact is Se–Se at 2.44 Å and its highest filled level lies about 0.3 eV above the valence band).", "The remaining notes are on the crystal's structure and ground state.", "Another structure of this formula, one from Alexandria in space group Pna2_1, lies 8 meV per atom below the crystal."]}, "run_times": {"this_property": ["The learned potential PET-OMat, relaxations of a supercell with a vacancy (63 atoms, 1 defect position): 38 s on 16 vCPUs (AMD EPYC).", "r²SCAN+rVV10 relaxation in a fixed cell, 5 runs (4 k-points): from 23 s (63 atoms, 5 steps) to 57 s (63 atoms, 9 steps) on 16 vCPUs (AMD EPYC), summing to 2.8 min.", "r²SCAN+rVV10 single point, 11 runs (63 atoms): from 19 s (4 k-points, spin-polarised) to 62 s (3×3×3 k-mesh) on 16 vCPUs, summing to 6.5 min.", "r²SCAN+rVV10 single point, 3 runs: from 5 s (4 atoms, 64 k-points) to 30 s (63 atoms, 4 k-points) on 4 vCPUs (AMD EPYC), summing to 43 s.", "Together these used 2.7 vCPU-hours.", "Its runs, timed or not, include those on the perfect crystal, but not any shared ones behind its element's energy."]}}